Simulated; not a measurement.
{"formula": "SrTl3", "space_group": "Pm-3m", "property": "orbital make-up of the electronic states", "method": {"name": "r²SCAN, with Löwdin's projections of the states", "program": "our DFT code", "known_error": "In our tests on 61 crystals, our DFT code and VASP agreed within 0.05 eV on a centre and 1 point on a share nine times in ten, but another choice of orbitals often changes a share by 10 to 60% of itself, and typically moves a centre by 0.1 eV, or by 0.3 for an early metal's d and 0.7 for a metal's p."}, "notes": ["Our DFT code projects the states on free atoms' orbitals, made orthogonal by Löwdin's method, and our own script averages over energy, so counts and shares are approximate.", "A shell's centre is the mean energy of the middle 80% of its filled states, over all its element's atoms, and its marks are the means around their 10% and 90% points. Its count includes its share of the bonds, so a formally empty shell has one too.", "Energies are from the Fermi level, and states are counted down to −17 eV. A shell may have gaps between its marks, so its centre is a mean and needn't be a level. Weight in a distant band can pull a mark far out, and the centre too.", "Densities of states are of both spins, and are converged to about 5%, except beside narrow peaks and in dips. Those at the Fermi level are averaged over about 0.1 eV, so beside a steep edge they take in its tail.", "The rest of the states lies in shells that aren't named, such as most elements' outer s, or in no orbital, as between the atoms. Most metals' empty p shells aren't projected on, so their neighbours' counts and shares take in part of that weight.", "The empty d shell of Sr is projected on for the shares, and not for the counts.", "The d shell of Sr is wide enough to take in part of the neighbours' states, so its weight at the Fermi level can be too high.", "These states are calculated without spin–orbit coupling, which would split Tl 6p."], "caution": "The crystal's structure or ground state is in some doubt; see the notes after the results.", "values": {"filled_shells": {"Tl 6s": {"electrons_per_atom": 1.6, "centre_eV": -6.14, "lower_mark_eV": -8.4, "upper_mark_eV": -3.5}, "Tl 6p": {"electrons_per_atom": 1.9, "centre_eV": -2.14, "lower_mark_eV": -7.2, "upper_mark_eV": -0.3}}, "states_at_the_fermi_level_per_eV_per_atom": 0.55, "mean_states_per_eV_per_atom_in_ranges_from_the_fermi_level": {"−1.5 to 0 eV": 0.6, "−0.3 to 0 eV": 0.52, "0 to 0.3 eV": 0.64, "0 to 1.5 eV": 0.5}, "shares_at_the_fermi_level_percent": {"Tl 6p": 63, "Sr 4d": 26, "Tl 6s": 9, "the rest": 3}, "states_at_the_fermi_level_per_eV_per_atom_of_its_element": {"Sr 4d": 0.57, "Tl 6s": 0.063, "Tl 6p": 0.46}}, "structure": {"cell": {"a": 4.947}, "sites": [["Sr", "1a", 0, 0, 0], ["Tl", "3c", 0, 0.5, 0.5]], "relaxed_in": "r²SCAN", "starting_structure": "a calculated one from the Materials Cloud three-dimensional crystals database, as copied in the data set Massive Atomic Diversity"}, "ground_state": {"method": "r²SCAN", "program": "our DFT code", "energy_above_hull_meV_per_atom": 30, "magnetic_order": "none"}, "notes_on_the_results": {"notes": ["Within 1.5 eV of the Fermi level the density of states, per eV and atom and averaged over about 0.1 eV, is highest (0.81) at +0.95 eV. It stays above half of that from +0.73 to +1.18 eV. Within 1.5 eV of the Fermi level it is lowest (0.13) at +1.45 eV.", "The remaining notes are on the crystal's structure and ground state.", "Another structure of this formula, one from the Materials Project in space group P6_3/mmc, lies 11 meV per atom below the crystal.", "Spin–orbit coupling takes the ground state's density of states at the Fermi level from 0.55 to 0.34 per eV per atom. So large a change may come from a sharp peak, and is then unreliable."]}, "run_times": {"this_property": ["Our DFT code, r²SCAN single point with density of states, 2 runs (4 atoms, 7×7×7 k-mesh, 13×13×13 k-mesh for the density of states): 8 to 9 s each on 4 vCPUs (AMD EPYC).", "Of these, the runs added for the analysis of the shells (methods run: r²SCAN) used 36 vCPU-seconds.", "Of these, the runs added for the analysis of the Fermi level (methods run: r²SCAN) used 32 vCPU-seconds.", "A calculation may also rest on runs that weren't added for it."]}}